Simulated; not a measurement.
{"property": "adsorption energy", "adsorbate": "SO2", "adsorbate_name": "sulfur dioxide", "adsorbate_formula": "O2S", "surface": "TiN(111), with a full layer of NH in the places of the next N", "definition": "The energy of the slab with one adsorbate, less those of the relaxed clean slab and the free adsorbate, so that a negative one means binding. It has no zero-point, thermal or spin–orbit term.", "method": "Plane-wave PAW DFT, with a dipole correction and Gaussian smearing of 0.2 eV, extrapolated to none. r²SCAN+rVV10 relaxed the slabs at a cutoff of 570 eV with a shifted 2×2 mesh, and their energies are single points with a shifted 3×3 mesh. rev-vdW-DF2 and vdW-DF2 each relaxed the lowest structure and its references again, with no search of its own (so a looser form may be lower in it) and with the slab scaled to its own lattice, at 510 eV (570 for vdW-DF2). The free adsorbate is in a box, at Γ with 0.01 eV of smearing. The DFT code's cutoffs are the middle of a smooth edge, and its single points have its search for lower electronic states. Its runs with the adsorbate are spin-polarised, with a free moment.", "slab": "The slab was cut from the bulk crystal, with 7 atomic layers, of which 4 are Ti. The lowest 3 are held at the bulk's places. A held layer of O covers its back. Its cell has 48 Ti, 48 N, 12 H and 12 O, and one adsorbate on one side, which is 1.08 per nm².", "search": "The learned potential PET-MAD with D3 and another learned potential proposed poses from 208 starts and 24 further moves. DFT took a few steps in 10 trials, and went on to relax 4. The search was for the whole molecule, and didn't look for its reactions, whose products may lie much lower. Starts were put in contact, so a barrier may lie between the gas and a structure here.", "known_errors": "This sort of face wasn't checked against measurements. On others r²SCAN+rVV10 mostly bound small adsorbates too strongly, with mean errors of 23% for atoms, radicals and CO on bare metals, 31% for other molecules there and 41% on bare conducting compounds. Against the RPA on its own structures, on Cu, Ru, Mo and TiN, r²SCAN+rVV10 bound molecules more strongly by 0.42 eV on average (44%, in 38 cases), and atoms and radicals by 0.45 eV (12%, in 17). rev-vdW-DF2 did so by 21% and 13%. In 70 random cases, two searches that were at least as thorough as this one differed by over 0.05 eV in five (by up to 1.2 eV, or about 50%), and in a sixth only one of them found a minimum with the molecule whole. So a lower structure is missed in a few per cent or more. In 25 cases, 1.3 to 2 times the area moved the energy by 0.02 eV on average (1%), and 0.19 at most. On ten metallic faces two more held layers moved CO's and O's energies by 0.06 eV on average (2%), and by 0.13 at most.", "notes": ["The full, ordered layer is an idealised ending."], "adsorption_energy_eV": {"r²SCAN+rVV10": -0.83, "rev-vdW-DF2": -0.72, "vdW-DF2": -0.75}, "agreement": "The 3 functionals agree on the sign. They span 0.11 eV, or 13% of r²SCAN+rVV10's value.", "log10_of_the_desorption_rate_per_s": {"about": "Only an estimate, which takes the binding energy for the barrier. Its prefactor of 1e16 per second is assumed, and could be off by two or three powers of ten. Each 0.1 eV of error in the energy is about another, and r²SCAN+rVV10 mostly binds too strongly, so the true rate is probably higher, and may lie outside the range. A reaction may come first.", "150 °C": {"r²SCAN+rVV10": 6, "range_over_the_functionals": [6, 7]}, "300 °C": {"r²SCAN+rVV10": 9, "range_over_the_functionals": [9, 10]}}, "in_r²SCAN+rVV10": {"geometry": {"about": "A bond here is a distance within 0.4 Å of the sum of two covalent radii, or 0.3 Å with H.", "binding": "No atom of it is within bonding distance of the surface. It accepts 3 hydrogen bonds.", "hydrogen_bonds_ang": [{"surface N–H···O": 1.99}, {"surface N–H···O": 2.02}, {"surface N–H···S": 2.46}], "height_of_its_lowest_O_over_the_outermost_N_ang": 2.73, "its_most_changed_bonds_free_and_adsorbed_ang": {"S–O": [[1.437, 1.482], [1.437, 1.479]]}, "largest_move_in_the_slab_but_for_H_ang": {"N": 0.02}, "shortest_distance_to_its_periodic_images_ang": 7.95}, "parts_of_the_energy_eV": {"straining_the_slab": 0.06, "straining_the_adsorbate": 0.13, "joining_the_two_in_those_shapes": -1.02}, "rVV10's_term_within_the_whole_eV": -0.17, "bader_charges_e": {"net_on_the_adsorbate's_atoms": -0.52, "at_its_closest_bonds_before_and_after": {"adsorbate O (which had bonds to 1 S)": [-1.23, -1.28], "surface H (which had bonds to 1 N)": [0.35, 0.44], "adsorbate S (which had bonds to 2 O)": [2.46, 2.04]}}, "dipole_of_the_free_adsorbate_debye": 1.56, "work_function_clean_and_covered_eV": [2.49, 3.99], "moments_muB": {"free_adsorbate": 0.0, "clean_slab": 0.0, "slab_with_the_adsorbate": 0.56, "of_which_on_the_adsorbate_by_hirshfeld": 0.53}, "vibrations": {"about": "Harmonic and unscaled. The slab is fixed. Modes against the surface are rough, and those under 100 cm⁻¹ aren't listed.", "free_per_cm": [1369, 1166, 519], "adsorbed_per_cm": [1183, 984, 483, 140, 128], "change_of_zero_point_energy_on_adsorption_eV": 0.0}, "other_relaxed_structures": [{"binding": "No atom of it is within bonding distance of the surface. It accepts 2 hydrogen bonds.", "spin": "Unlike the main structure, this one was calculated without spin, and wasn't tested for a magnetic state.", "energy_from_the_same_zero_eV": -0.74}], "structure": {"about": "In Å, from the slab's nearest atom, with z along the outward normal.", "cell_ang": [[10.347, 0.0, 0.0], [-5.174, 8.961, 0.0], [0.0, 0.0, 27.0]], "adsorbate": ["O -0.39 -0.70 1.82", "S -1.40 -1.72 2.16", "O -1.08 -3.10 1.72"], "nearest_atoms_of_the_slab": ["H 0.00 0.00 0.00", "H -0.06 -2.91 -0.01", "H -2.56 -1.39 0.01", "H -2.45 -4.29 0.01", "N 0.05 -2.87 -1.03", "N 0.05 0.12 -1.02", "N -2.54 -4.36 -1.00", "H 0.03 -5.81 0.01", "N -2.54 -1.37 -1.02", "H 2.56 -1.38 0.01", "H -2.52 1.57 0.01", "Ti -1.68 -2.86 -2.08"]}}, "as_the_other_functionals_relaxed_it": {"rev-vdW-DF2": {"lattice_longer_by_percent": 0.1, "distance_from_its_S_to_H_ang": 2.99}, "vdW-DF2": {"lattice_longer_by_percent": 2.5, "binding": "No atom of it is within bonding distance of the surface. It accepts 2 hydrogen bonds.", "distance_from_its_S_to_H_ang": 2.75}}, "orbital_levels_from_the_vacuum_eV": {"about": "An empty level within 1.2 eV of the vacuum is left out.", "r²SCAN+rVV10": {"free_adsorbate": {"highest_filled": -8.32, "lowest_empty": -4.34}}}, "runs_below": "They are those on the slab with its adsorbate, and any that ran out of memory. The references' had like inputs, and are left out with their warnings. The first steps were stopped after six on purpose, which the DFT code can call a failure.", "run_times": ["relaxations with a learned potential, and not DFT (123 atoms): 27 s on one shared H100.", "search for poses with the learned potential PET-MAD-S 1.6.0 and D3 (123 atoms): 895 s on 16 vCPUs (Intel Xeon).", "r²SCAN+rVV10 first steps from several poses in the DFT code, 3 runs (123 atoms): 622 to 843 s each on 8 vCPUs (AMD EPYC, Intel Xeon).", "r²SCAN+rVV10 relaxation, 4 runs (123 atoms): 162 to 1,574 s each on 8 vCPUs (AMD EPYC, AMD EPYC 9755).", "r²SCAN+rVV10 forces at displaced structures, for vibrations, in the DFT code (123 atoms): 2,545 s on 8 vCPUs (Intel Xeon).", "r²SCAN+rVV10 single point, 2 runs (123 atoms): 1,059 to 1,957 s each on 16 vCPUs (AMD EPYC 9755).", "r²SCAN+rVV10 single point (123 atoms): 1,897 s on 8 vCPUs (Intel Xeon).", "rev-vdW-DF2 relaxation (123 atoms): 847 s on 8 vCPUs (AMD EPYC 9755).", "rev-vdW-DF2 single point (123 atoms): 743 s on 16 vCPUs (AMD EPYC 9755).", "vdW-DF2 relaxation (123 atoms): 1,134 s on 8 vCPUs (AMD EPYC 9755).", "vdW-DF2 single point (123 atoms): 857 s on 16 vCPUs (AMD EPYC 9755).", "run in the DFT code that needed more memory: 1,877 s on 8 vCPUs (AMD EPYC 9755).", "r²SCAN+rVV10 forces at displaced structures, for vibrations, in the DFT code (123 atoms): 2,623 s on 16 vCPUs (AMD EPYC 9755)."]}